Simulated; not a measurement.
{"material": "Fm-3m NbC(100) on P6₃/mmc Pm(0001)", "family": "joints between two conductors", "design": {"substrate": "Pm", "film": "NbC", "fit": 1}, "method": "One abrupt interface between two stoichiometric slabs in vacuum, at 0 K, with the film strained to the substrate. Indices are on the axes of each space group's standard setting. Each crystal was relaxed beforehand in r²SCAN+rVV10 in VASP. The learned potential PET-MAD ranked its faces and endings, and with D3 chose the arrangement, and but for magnetic metals and some other magnets set the film's thinning and inner displacements and each slab's far face, which DFT holds as they are. r²SCAN+rVV10 in our DFT code (PAW, 480 eV, dipole correction) relaxed up to 6 Å on each side of the interface, and the same atoms of each slab alone, for up to three pairs of endings. The values are those of the pair with the highest work of separation less the cost of its two cuts, which is the potential's less what the bare slabs gain in DFT.", "check_against_measurements": {"summary": "The works were compared with published values for 30 pairs. The 6 pairs of solid elements, whose values rest on estimated surface energies, were 0.27 J/m² off (root mean square), but the 24 of a metal on a carbide, nitride or boride, mostly measured as liquid drops and then raised by 28% (the median by which the solid metals' calculated surface energies exceed their liquids' measured surface tensions), were 1.3 J/m² too high on average, and their differences hardly beat predicting none (1.15 against 1.26 J/m²). The work functions of 41 faces, nearly all of elements, were 0.31 eV off, and 0.11 eV too low on average. Works between other compounds, and the distance, are unchecked. About a fifth of the library was added after this comparison: most of its magnets, ordered alloys and semimetals, every crystal of over 24 atoms, and those with Pr, Nd or a noble gas.", "properties": {"work of separation": {"bar": "missed, with an error in a change of 1.18 J/m², against a bar of 0.45 and 1.44 for predicting no change", "least_change_taken_as_resolved": "1.45 J/m²"}, "contact potential": {"bar": "missed, with an error in a change of 0.41 eV, against a bar of 0.30 and 0.82 for predicting no change", "least_change_taken_as_resolved": "0.45 eV"}}}, "warnings": ["The 4f electrons of Pm are held in the core, as for a trivalent atom, by pslibrary's PAW files with an added f projector that was set by agreement with VASP.", "Nothing tests how far the two crystals would react in time, or whether this interface could be grown. Other faces, endings or oxygen contents can give very different values."], "caution": "Some of these results are doubtful; see the notes after them.", "substrate": {"formula": "Pm", "space_group": "P6_3/mmc", "lattice_lengths_A": [3.66, 3.66, 11.747], "face": "(0001)", "cells_in_the_ending": 1, "outer_planes_before_relaxing": "Pm, Pm at 2.9 Å", "bare_work_function_eV": 3.36}, "film": {"formula": "NbC", "space_group": "Fm-3m", "lattice_lengths_A": [4.475, 4.475, 4.475], "face": "(100)", "cells_in_the_ending": 1, "outer_planes_before_relaxing": "NbC, NbC at 2.2 Å", "on_the_relaxed_bare_face": "each element's outermost atom lies at a depth of 0.0 Å for C and 0.2 Å for Nb", "note": "The lattice lengths are the unstrained crystal's, and the bare levels the strained film's.", "bare_work_function_eV": 3.72}, "fit": "8 cells of NbC(100) on 7 of Pm(0001), with [01-1] along [1-100], in 81.2 Å² and 124 atoms; the film is strained by +1.2% and +0.2% in the plane and +0.0% along its normal", "values": {"work_of_separation_J_per_m2": 2.67, "shortest_distance_across_A": 2.53, "contact_potential_eV": 0.36}, "standard_errors": {}, "definitions": {"work_of_separation_J_per_m2": "The energy to part the interface into two relaxed slabs, with the film still strained.", "shortest_distance_across_A": "The shortest distance between an atom of the substrate and one of the film.", "contact_potential_eV": "The film's work function less the substrate's, on the bare faces that join."}, "search": ["the learned potential PET-MAD, with D3's dispersion, relaxed 32 placings, and has a work of separation of 2.56 J/m² for this one", "Pm ends, before relaxing and in one cell of its face, in Pm, Pm at 2.9 Å", "NbC ends, before relaxing and in one cell of its face, in NbC, NbC at 2.2 Å", "the potential has no spin, and was given La in place of Pm"], "other_endings": [], "bonding": "shortest distance across 2.53 Å (C–Pm, the film's atom first); contacts within 1.17 times their covalent radii and 0.7 Å of both atoms' shortest: C–Pm 11.1 per nm² at 2.53–3.22 Å, Nb–Pm 7.4 per nm² at 3.19–3.29 Å", "structure": {"cell_A": [[0.0, 6.34, 0.0], [-12.812, -3.17, 0.0], [0.0, 0.0, 35.84]], "symbols": "Pm Pm Pm Pm Pm Pm Pm Pm Pm Pm Pm Pm Pm Pm Pm Pm Pm Pm Pm Pm Pm Pm Pm Pm Pm Pm Pm Pm Nb C Nb C Nb C Nb C Nb C Nb C Nb C Nb C Nb C Nb C Nb C Nb C Nb C Nb C Nb C Nb C Nb C Nb C Nb C Nb C Nb C Nb C Nb C Nb C Nb C Nb C Nb C Nb C Nb C Nb C Nb C Nb C Nb C Nb C Nb C Nb C Nb C Nb C Nb C Nb C Nb C Nb C Nb C Nb C Nb C Nb C Nb C Nb C", "substrate_atoms": 28, "positions_from_the_learned_potential_A": [[-10.97, 2.11, 6.57], [-10.96, -0.01, 9.43], [-9.39, -0.77, 12.59], [-11.43, -2.64, 15.38], [-7.31, 2.11, 6.57], [-7.3, -0.01, 9.43], [-5.66, -0.78, 12.54], [-7.82, 3.67, 15.37], [-9.14, -1.06, 6.57], [-9.13, 3.16, 9.43], [-7.08, 2.34, 12.5], [-8.82, 0.54, 15.41], [-3.65, 2.11, 6.57], [-3.64, -0.01, 9.43], [-1.87, 5.53, 12.63], [-4.09, 3.69, 15.46], [-5.48, -1.06, 6.57], [-5.47, 3.16, 9.43], [-3.44, 2.39, 12.53], [-5.22, 0.49, 15.37], [-12.8, -1.06, 6.57], [-12.79, 3.16, 9.43], [-10.84, 2.33, 12.58], [-12.71, 0.49, 15.39], [-1.82, 5.28, 6.57], [-1.81, 3.16, 9.43], [-0.04, 2.32, 12.09], [-1.82, 0.5, 15.44], [-1.84, 0.56, 29.06], [-0.24, 5.31, 29.27], [-0.24, 5.31, 26.94], [-1.84, 0.56, 27.0], [-1.85, 0.56, 24.75], [-0.25, 5.31, 24.75], [-0.24, 5.32, 22.47], [-1.85, 0.56, 22.53], [-1.83, 0.56, 20.3], [-0.24, 5.31, 20.28], [-0.24, 5.31, 18.2], [-1.84, 0.56, 18.0], [-1.84, 3.73, 29.06], [-0.24, 2.14, 29.27], [-0.24, 2.14, 26.94], [-1.84, 3.73, 27.0], [-1.85, 3.73, 24.75], [-0.25, 2.14, 24.75], [-0.24, 2.14, 22.47], [-1.85, 3.72, 22.52], [-1.85, 3.73, 20.32], [-0.25, 2.14, 20.28], [-0.24, 2.14, 18.2], [-1.85, 3.73, 17.8], [-5.05, 0.56, 29.06], [-3.44, 5.31, 29.27], [-3.45, 5.31, 26.94], [-5.05, 0.56, 27.0], [-5.05, 0.56, 24.75], [-3.45, 5.31, 24.75], [-3.46, 5.31, 22.46], [-5.06, 0.55, 22.52], [-5.06, 0.56, 20.29], [-3.45, 5.32, 20.28], [-3.44, 5.32, 18.21], [-5.04, 0.56, 17.98], [-5.05, 3.73, 29.06], [-3.44, 2.14, 29.27], [-3.45, 2.14, 26.94], [-5.05, 3.73, 27.0], [-5.05, 3.73, 24.75], [-3.45, 2.14, 24.75], [-3.46, 2.14, 22.46], [-5.06, 3.73, 22.51], [-5.04, 3.73, 20.28], [-3.44, 2.14, 20.28], [-3.43, 2.13, 18.21], [-5.04, 3.73, 17.94], [-8.25, 0.56, 29.06], [-6.65, -1.03, 29.27], [-6.65, -1.03, 26.94], [-8.25, 0.56, 27.0], [-8.25, 0.56, 24.75], [-6.65, -1.03, 24.75], [-6.66, -1.03, 22.45], [-8.26, 0.56, 22.51], [-8.26, 0.56, 20.27], [-6.65, -1.03, 20.25], [-6.64, -1.02, 18.17], [-8.26, 0.56, 17.96], [-8.25, 3.73, 29.06], [-6.65, 2.14, 29.27], [-6.65, 2.14, 26.94], [-8.25, 3.73, 27.0], [-8.25, 3.73, 24.75], [-6.65, 2.14, 24.75], [-6.66, 2.14, 22.45], [-8.25, 3.72, 22.51], [-8.24, 3.72, 20.27], [-6.65, 2.14, 20.25], [-6.63, 2.14, 18.17], [-8.25, 3.73, 17.96], [-11.45, 0.56, 29.06], [-9.85, -1.03, 29.27], [-9.85, -1.03, 26.94], [-11.45, 0.56, 27.0], [-11.46, 0.56, 24.75], [-9.85, -1.03, 24.75], [-9.85, -1.03, 22.45], [-11.46, 0.55, 22.51], [-11.46, 0.56, 20.28], [-9.85, -1.03, 20.25], [-9.86, -1.03, 18.18], [-11.46, 0.56, 17.88], [-11.45, -2.61, 29.06], [-9.85, 2.14, 29.27], [-9.85, 2.14, 26.94], [-11.45, -2.61, 27.0], [-11.46, -2.61, 24.75], [-9.85, 2.14, 24.75], [-9.85, 2.14, 22.45], [-11.45, -2.62, 22.52], [-11.46, -2.61, 20.29], [-9.86, 2.15, 20.26], [-9.86, 2.15, 18.18], [-11.46, -2.61, 17.98]], "relaxed_positions_A": [[-10.97, 2.11, 6.57], [-10.96, -0.01, 9.43], [-9.25, -1.01, 12.37], [-11.18, -2.27, 15.41], [-7.31, 2.11, 6.57], [-7.3, -0.01, 9.43], [-5.56, -1.04, 12.41], [-7.6, 4.06, 15.4], [-9.14, -1.06, 6.57], [-9.13, 3.16, 9.43], [-7.24, 2.15, 12.36], [-8.84, 0.89, 15.4], [-3.65, 2.11, 6.57], [-3.64, -0.01, 9.43], [-1.81, 5.28, 12.41], [-3.76, 4.1, 15.39], [-5.48, -1.06, 6.57], [-5.47, 3.16, 9.43], [-3.65, 2.17, 12.34], [-5.3, 0.92, 15.42], [-12.8, -1.06, 6.57], [-12.79, 3.16, 9.43], [-10.88, 2.16, 12.4], [-12.53, 0.9, 15.41], [-1.82, 5.28, 6.57], [-1.81, 3.16, 9.43], [-0.06, 2.13, 12.37], [-1.85, 0.96, 15.43], [-1.9, 0.92, 28.99], [-0.3, 5.67, 29.2], [-0.3, 5.67, 26.88], [-1.9, 0.92, 26.94], [-1.9, 0.92, 24.68], [-0.3, 5.67, 24.68], [-0.3, 5.67, 22.44], [-1.9, 0.92, 22.48], [-1.91, 0.92, 20.26], [-0.3, 5.68, 20.22], [-0.32, 5.68, 18.14], [-1.9, 0.92, 17.96], [-1.9, 4.09, 28.99], [-0.3, 2.5, 29.2], [-0.3, 2.5, 26.88], [-1.9, 4.09, 26.94], [-1.9, 4.09, 24.68], [-0.3, 2.5, 24.68], [-0.3, 2.51, 22.44], [-1.9, 4.09, 22.46], [-1.91, 4.09, 20.26], [-0.31, 2.5, 20.23], [-0.32, 2.5, 18.14], [-1.91, 4.09, 17.76], [-5.1, 0.92, 28.99], [-3.5, 5.67, 29.2], [-3.5, 5.67, 26.88], [-5.1, 0.92, 26.94], [-5.11, 0.92, 24.68], [-3.51, 5.67, 24.68], [-3.51, 5.67, 22.44], [-5.11, 0.92, 22.48], [-5.1, 0.92, 20.25], [-3.51, 5.68, 20.23], [-3.5, 5.68, 18.15], [-5.11, 0.92, 17.96], [-5.1, 4.09, 28.99], [-3.5, 2.5, 29.2], [-3.5, 2.5, 26.88], [-5.1, 4.09, 26.94], [-5.11, 4.09, 24.68], [-3.51, 2.5, 24.68], [-3.51, 2.5, 22.44], [-5.11, 4.09, 22.46], [-5.1, 4.09, 20.25], [-3.51, 2.5, 20.23], [-3.5, 2.5, 18.15], [-5.1, 4.09, 17.82], [-8.31, 0.92, 28.99], [-6.7, -0.67, 29.2], [-6.71, -0.67, 26.88], [-8.31, 0.92, 26.94], [-8.31, 0.92, 24.68], [-6.71, -0.67, 24.68], [-6.71, -0.67, 22.44], [-8.31, 0.92, 22.47], [-8.31, 0.92, 20.23], [-6.71, -0.67, 20.21], [-6.69, -0.67, 18.13], [-8.32, 0.92, 17.92], [-8.31, 4.09, 28.99], [-6.7, 2.5, 29.2], [-6.71, 2.5, 26.88], [-8.31, 4.09, 26.94], [-8.31, 4.09, 24.68], [-6.71, 2.5, 24.68], [-6.71, 2.51, 22.44], [-8.31, 4.09, 22.47], [-8.31, 4.09, 20.23], [-6.71, 2.5, 20.22], [-6.69, 2.5, 18.13], [-8.3, 4.09, 17.9], [-11.51, 0.92, 28.99], [-9.91, -0.67, 29.2], [-9.91, -0.67, 26.88], [-11.51, 0.92, 26.94], [-11.51, 0.92, 24.68], [-9.91, -0.67, 24.68], [-9.91, -0.66, 22.44], [-11.51, 0.92, 22.46], [-11.51, 0.92, 20.23], [-9.91, -0.67, 20.21], [-9.92, -0.66, 18.12], [-11.53, 0.92, 17.87], [-11.51, -2.25, 28.99], [-9.91, 2.5, 29.2], [-9.91, 2.5, 26.88], [-11.51, -2.25, 26.94], [-11.51, -2.25, 24.68], [-9.91, 2.5, 24.68], [-9.91, 2.51, 22.44], [-11.51, -2.25, 22.47], [-11.52, -2.25, 20.24], [-9.91, 2.51, 20.21], [-9.91, 2.51, 18.12], [-11.51, -2.25, 17.95]], "largest_force_eV_per_A": 0.068}, "notes_on_the_results": {"warnings": ["The joined cell has rearranged, moving an atom of Pm in Pm by 2.3 Å, and another search could end elsewhere."]}, "run_times": ["structure search with the learned potential PET-MAD and D3 (124 atoms): 138 s on 16 vCPUs (Intel Xeon).", "r²SCAN+rVV10 relaxation of a slab in our DFT code, 2 runs (96 to 124 atoms): 123 to 1,317 s each on 16 vCPUs (AMD EPYC).", "r²SCAN+rVV10 single point of a slab in our DFT code, 2 runs (96 to 124 atoms): 52 to 289 s each on 16 vCPUs (AMD EPYC).", "r²SCAN+rVV10 relaxation of a slab in our DFT code (28 atoms): 393 s on 16 vCPUs (AMD EPYC).", "r²SCAN+rVV10 single point of a slab in our DFT code (28 atoms): 97 s on 16 vCPUs (AMD EPYC)."]}